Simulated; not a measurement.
{"step": "cyclo[CH(SiCl3)CHCHCHCH]* → (Cp)* + SiCl3*", "abbreviations": {"Cp": "cyclopentadienyl, C5H5"}, "face": "C54-TiSi₂(111)", "about": "Part of a network of reactions for the thermal atomic layer deposition of TiSi2 on itself. The slab was cut from the crystal at rev-vdW-DF2's lattice (a = 4.805, b = 8.267, c = 8.541 Å), and is 6.9 Å thick, with its lowest 42% of atoms held and Si outermost. In rev-vdW-DF2 it had the lowest surface energy of 26 endings of 9 low-index faces that aren't polar, each in its smallest cell, at chemical potentials midway between those of the film's equilibria with its two neighbouring solids. In rev-vdW-DF2's tests of this slab with Cl, CO and an adatom, a finer k-mesh than the energies' moved an energy of adsorption by up to 0.01 eV (1.1%), a wider cell (where the site was the same) by 0.006 eV (0.5%), and more held layers by 0.04 eV (3.5%), where the percentages are of those energies' mean size. The film is taken to be this form of the crystal, though it may grow in another, or be amorphous.", "method": "Plane-wave PAW DFT in our DFT code. rev-vdW-DF2 made the structures and vibrations, from starts that learned potentials proposed, and r²SCAN+rVV10, optB88-vdW and RPBE are single points on those structures. optB88-vdW is close kin to rev-vdW-DF2, so their agreement shows little, and RPBE has no dispersion, so it binds large fragments too weakly. A star marks what is adsorbed. Each fragment is alone in its cell on a clean face, where a film that grows is crowded and rough. Energies are electronic, with no zero-point energy unless they say so. The slab is Ti24Si48, with its lowest 30 atoms held, in a cell of 1.36 nm² by 25 Å, with a dipole correction. Its k-mesh is 2×2 shifted for structures and 3×3 for energies, which are extrapolated from a Gaussian smearing of 0.2 eV. Each energy had a search for lower electronic states. rev-vdW-DF2's also tested for a magnet, and the other methods have spin only where it found one. Wavenumbers are with the slab held still, so by the reduced mass the stretch of a bond to one of its atoms is too low, by up to about half where that atom is much the lighter. Reactants and products are each at their lowest found, and apart, from runs that aren't among those timed here. For a metal complex that any cycle doses, a whole silane, H2, O2, O3 and N2O, that is only among the forms in which it lands from the gas. Free molecules and solids were relaxed in rev-vdW-DF2 too, in cells and meshes of their own, and each method has one cutoff for them and the slab. Atoms count as bonded within 1.22 times the sum of their covalent radii plus 0.1 Å, and hollows of different stacking aren't told apart.", "search": "The learned potential PET-MAD began 18 scans and 40 guesses with the bonds half made, and refined the lowest, which it also tried at 24 other places. Another learned potential climbed from 32 copies of the lowest tops. DFT tried 3 of the lowest paths, and a lower one may exist. Moves between sites and conformers are taken to be faster than the step. One calculator jumped between all these structures, which is the likely cause of any warning on its trajectory's energy.", "known_errors": ["Against 15 barriers of small molecules on Ru, Rh, Ir and NiAl, derived from measurements (three are those of functionals that match molecular beams, one of them RPBE), the mean absolute error was 0.41 eV (46% of the mean size) in rev-vdW-DF2, 0.50 (55%) in r²SCAN+rVV10, 0.35 (39%) in optB88-vdW and 0.16 (18%) in RPBE. On average rev-vdW-DF2 put the 7 from the gas 0.56 eV (77%) too low, the 5 splittings on the surface 0.29 eV (31%) too low and the 3 recombinations 0.28 eV (22%) too high. In rev-vdW-DF2, 29 differences between them of over 0.2 eV (0.87 on average) were 58% off, and 86% had the right sign. So rev-vdW-DF2 missed our pass mark (0.2 eV and 25%, with differences under 50% off and 85% right in sign). RPBE met it. Trends between faces are barely tested. No measured case had a halogen, a precursor or a large ligand, or was on Mo or a silicide.", "A random 162 steps were searched again on PET-MAD alone, about three times as hard and from another seed. In rev-vdW-DF2 its top was over 0.1 eV lower (about 14% of a typical barrier) in 24, and that much higher in 11. Only 10 of the lower ones were converged saddles that lead to the products, and those were at most 0.5 eV lower.", "As a test of the program alone, VASP made r²SCAN+rVV10 single points on the same structures for 1099 steps of smaller fragments without spin. Its barriers differed from our DFT code's by a mean 0.004 eV (0.6% of their mean size), and by at most 0.03."], "outcome": "The top is a saddle that was converged on DFT's forces, with a negative curvature along its mode. DFT relaxations from its two sides gave the structures before and after it. Those could stop at 0.05 eV/Å, so either may be a shelf and no true minimum.", "top_above_the_reactants_eV": {"rev-vdW-DF2": 1.11, "r²SCAN+rVV10": 1.25, "optB88-vdW": 1.25, "RPBE": 1.5, "range": "0.39 eV, 31% of their mean size (0.14 eV without RPBE)"}, "top_above_the_free_molecule_eV": {"rev-vdW-DF2": 0.33, "r²SCAN+rVV10": 0.46, "optB88-vdW": 0.35, "RPBE": 1.92, "range": "1.59 eV, 208% of their mean size (0.13 eV without RPBE)", "signs": "agree"}, "reaction_energy_eV": {"rev-vdW-DF2": -0.62, "r²SCAN+rVV10": -0.51, "optB88-vdW": -0.62, "RPBE": -0.4, "range": "0.22 eV, 41% of their mean size (0.11 eV without RPBE)", "signs": "agree"}, "rates": {"about": "By transition-state theory, at kT/h over the highest in free energy of the top and the two sides, with no tunnelling, diffusion or count of equivalent paths. Where two fragments meet, a constant is per site, and is to be multiplied by both coverages. The adsorbate's atoms vibrate harmonically on a rigid slab, with imaginary modes and those under 50 cm⁻¹ raised to that, which understates the entropy of what is loosely bound.", "°C": [200, 300, 400], "forward": {"rev-vdW-DF2_zero_point_change_to_the_top_eV": -0.07, "rev-vdW-DF2_prefactor_over_the_top_at_300_°C_per_s": "5.5e+12", "log10_rate_constant_per_s": {"rev-vdW-DF2": [1.5, 3.5, 5.0], "r²SCAN+rVV10": [0.1, 2.3, 3.9], "optB88-vdW": [0.0, 2.3, 3.9], "RPBE": [-2.5, 0.2, 2.1], "range": [4.0, 3.3, 2.9], "range_without_RPBE": [1.5, 1.2, 1.1]}}, "backward": {"rev-vdW-DF2_zero_point_change_to_the_top_eV": -0.07, "rev-vdW-DF2_prefactor_over_the_top_at_300_°C_per_s": "5.9e+11", "log10_rate_constant_per_s": {"rev-vdW-DF2": [-6.0, -2.9, -0.7], "r²SCAN+rVV10": [-6.3, -3.1, -0.9], "optB88-vdW": [-7.4, -4.1, -1.7], "RPBE": [-7.7, -4.3, -1.9], "range": [1.7, 1.4, 1.2], "range_without_RPBE": [1.4, 1.2, 1.0]}}, "from_the_gas": {"about": "Of an ideal gas that is trapped at every collision, and then either leaves or takes this step, on 15 sites a nm².", "collisions_per_site_and_s_at_10_Pa": [5700.0, 5200.0, 4800.0], "log10_chance_per_collision": {"rev-vdW-DF2": [-9.7, -9.0, -8.5], "r²SCAN+rVV10": [-11.1, -10.1, -9.4], "optB88-vdW": [-9.9, -9.2, -8.6], "RPBE": [-26.6, -22.9, -20.3], "range": [16.9, 13.9, 11.8], "range_without_RPBE": [1.4, 1.1, 0.9]}}}, "in_rev-vdW-DF2": {"apart": {"cyclo[CH(SiCl3)CHCHCHCH]*": "C to 1 Si (×2)", "(Cp)*": "C to 1 Ti (×5)", "SiCl3*": "Si to 1 Si and 1 Ti"}, "along_the_path": {"before": {"eV_against_the_top_on_the_structures_mesh": -1.12, "parting_Si2–C5_Å": 1.88, "bonded": "C to 1 Si (×2)"}, "top": {"eV_against_the_top_on_the_structures_mesh": 0.0, "parting_Si2–C5_Å": 2.25, "bonded": "Si to 1 Si; C to 1 Ti; H to 1 Ti; C to 1 Si; C to 1 Si and 1 Ti"}, "after": {"eV_against_the_top_on_the_structures_mesh": -1.11, "parting_Si2–C5_Å": 3.91, "bonded": "Si to 1 Si; C to 1 Si"}}, "at_the_top": {"bonds_to_the_slab_Å": {"Si2–Si(s)": [2.59], "C5–Ti(s)": [2.46], "H6–Ti(s)": [1.97], "C7–Si(s)": [2.03], "C13–Si(s)": [2.24], "C13–Ti(s)": [2.64]}, "own_bonds_Å": {"Cl1–Si2": 2.12, "Si2–Cl3": 2.17, "Si2–Cl4": 2.09, "Si2–C5": 2.25, "C5–C7": 1.51, "C7–C9": 1.46, "C9–C11": 1.36, "C5–C13": 1.49, "C11–C13": 1.48}, "bader_charge_e": -1.14, "bader_charges_e": {"Cl1": -0.74, "Si2": 2.04, "Cl3": -0.72, "Cl4": -0.72, "C5": -0.33, "C7": -0.48, "C9": -0.03, "C11": -0.04, "C13": -0.31}, "work_function_eV": {"clean": 4.68, "with_it": 5.18}, "d_band_centre_of_the_bonded_atoms_when_clean_eV": 1.13, "largest_move_of_a_slab_atom_Å": 0.33, "wavenumbers_cm-1": "85i 29 34 61 81 100 115 138 161 180 181 230 244 287 340 365 427 509 546 578 730 735 785 832 871 895 936 977 1002 1014 1093 1117 1213 1249 1275 1338 1497 2546 3006 3026 3110 3127", "structure_Å": "Cl1 0.00 0.00 2.75; Si2 2.10 -0.08 2.50; Cl3 2.48 2.02 2.89; Cl4 3.02 -0.88 4.20; C5 1.89 -2.07 1.50; H6 1.34 -1.41 0.77; C7 1.06 -3.24 1.97; H8 0.14 -3.03 2.54; C9 2.02 -4.23 2.47; H10 1.75 -5.13 3.01; C11 3.28 -3.87 2.10; H12 4.19 -4.43 2.32; C13 3.27 -2.61 1.33; H14 4.11 -1.92 1.46; Si(s) 3.17 0.42 0.20; Ti(s) 2.09 -2.01 -0.95; Si(s) 0.51 -3.92 0.15; Si(s) 4.00 -3.53 -0.57"}}, "notes": ["cyclo[CH(SiCl3)CHCHCHCH]* is taken as it lands from the gas, with no full bond from its Si to the slab. A form with one may be much lower, and may be the one in which it lands on another face.", "In RPBE the reactant lies above the free molecule at this structure, so that method's rates here mean little."], "notes_on_the_results": {"doubts": ["(Cp)* moves an atom of the slab by 1.39 Å, so it doesn't simply lie on the face as that was cut."]}, "run_times": ["a search for a fragment's poses with the learned potential PET-MAD (86 atoms): 689 s on 16 vCPUs (AMD EPYC).", "a search for a step's saddles with the learned potential PET-MAD (86 atoms): 1,489 s on 16 vCPUs (AMD EPYC).", "rev-vdW-DF2 search for a saddle and its ends in our DFT code, with the learned potential PET-MAD choosing the steps, 2 runs (86 atoms): 500 to 3,050 s each on 16 vCPUs (AMD EPYC).", "rev-vdW-DF2 relaxation of a slab in our DFT code (72 atoms): 25 s on 16 vCPUs (AMD EPYC).", "rev-vdW-DF2 single point on a slab in our DFT code, with a search for lower electronic states, 3 runs (72 to 86 atoms): 14 to 589 s each on 16 vCPUs (AMD EPYC, Intel Xeon).", "r²SCAN+rVV10 single point on a slab in our DFT code, with a search for lower electronic states, 2 runs (72 to 86 atoms): 85 to 116 s each on 16 vCPUs (AMD EPYC).", "optB88-vdW single point on a slab in our DFT code, with a search for lower electronic states, 2 runs (72 to 86 atoms): 27 to 48 s each on 16 vCPUs (AMD EPYC).", "RPBE single point on a slab in our DFT code, with a search for lower electronic states, 2 runs (72 to 86 atoms): 19 to 34 s each on 16 vCPUs (AMD EPYC).", "searches for saddles and their ends with a learned potential, and not DFT (86 atoms): 36 s on one shared H100.", "rev-vdW-DF2 force constants of an adsorbate by finite differences in our DFT code, 3 runs (86 atoms): 313 to 351 s each on 16 vCPUs (AMD EPYC)."]}